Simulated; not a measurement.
{"formula": "Cs2Cu2CrS4", "space_group": "P4_2/mcm", "property": "band gap", "method": {"name": "HSE06, without phonons or spin–orbit coupling", "program": "dft", "known_error": "In our tests on 44 magnetic insulators of 3d metals, HSE06 missed the measured gap, mostly an edge of absorption, by 0.7 eV on average, and was usually too wide."}, "notes": ["The least direct gap is taken within one spin.", "HSE06 can open a false gap in a magnetic chalcogenide, pnictide or intermetallic compound of V, Cr, Fe, Co or Ni that is really a metal, or make a real gap far too wide: in one of our tests three times the measured one.", "The remaining notes are on the crystal's structure and ground state.", "r²SCAN can choose the wrong magnetic order, or give one to a crystal that really has none."], "caution": "The crystal's structure or ground state is in some doubt; see the notes after the results.", "values": {"band_gap_eV": 1.34, "gap_type": "indirect", "valence_top_at": "M", "conduction_bottom_at": "Γ", "least_direct_gap_eV": 1.76, "least_direct_gap_at": "X"}, "structure": {"cell": {"a": 5.69, "c": 13.614}, "sites": [["Cs", "4i", 0.2623, 0.2623, 0], ["Cu", "4e", 0, 0.5, 0.25], ["Cr", "2b", 0, 0, 0.25], ["S", "8o", 0.2309, 0.2309, 0.3376]], "relaxed_in": "r²SCAN", "starting_structure": "a guess, made by putting other elements into another crystal's structure, and relaxing or resizing it with learned potentials"}, "ground_state": {"method": "r²SCAN", "program": "dft", "energy_above_hull_meV_per_atom": 0, "band_gap_eV": 0.41, "magnetic_order": "ferromagnetic", "kind_of_order_is_decided_in_this_method": false}, "notes_on_the_results": {"notes": ["Both edges belong to the majority spin.", "The remaining notes are on the crystal's structure and ground state.", "The magnetic order is undecided, since the lowest states are too close to rank with confidence.", "The gap depends on the order: in r²SCAN and on the same k-points, another state, with opposed spins and no net moment, has a gap that is 0.15 eV wider."]}, "run_times": {"this_property": ["HSE06 single point with band energies (18 atoms, 16 k-points, bands at 3 k-points, spin-polarised): 56 s on 16 vCPUs (Intel Xeon)."]}}